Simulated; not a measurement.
{"material": "amorphous Co₆₅Fe₂₃B₆Zr₆", "nominal_atomic_percent": {"B": 6.0, "Co": 65.0, "Fe": 23.0, "Zr": 6.0}, "how_its_cells_were_made": "The learned potential PET-OMat-S 1.0 cooled 4 melts of about 100 atoms (starting temperature 2600 to 2900 K) at 71 to 230 K/ps, with its pressure corrected to DFT's, to 45% of their starting temperature, and then to 300 K in a few ps. VASP, in r²SCAN at one k-point, with collinear spin from a ferromagnetic start, then relaxed each glass's atoms and volume at 0 K. So fast a quench leaves more disorder than a real glass has, and the composition may really crystallise or unmix.", "cell": "Number 4 of 4. One cell's values scatter about the glass's.", "atoms_in_the_cell": {"B": 6, "Co": 66, "Fe": 23, "Zr": 6}, "structure": {"method": "A learned potential's quench, relaxed in r²SCAN by VASP.", "cubic_cell_side_angstrom": 10.524, "positions_angstrom": {"B": [[1.2, 6.96, 3.5], [8.16, 6.12, 4.99], [4.13, 1.26, 5.35], [0.51, 4.96, 5.74], [2.05, 5.74, 8.88], [2.62, 9.85, 6.33]], "Co": [[8.57, 4.74, 0.84], [9.04, 4.63, 6.22], [7.64, 8.91, 2.1], [8.93, 0.71, 2.67], [0.22, 8.52, 9.94], [2.26, 5.29, 6.82], [2.01, 4.93, 4.3], [3.01, 7.94, 6.37], [8.25, 4.43, 3.55], [1.65, 0.87, 7.45], [5.66, 7.18, 2.43], [4.01, 7.23, 4.31], [0.1, 6.07, 10.0], [5.83, 10.3, 9.06], [8.13, 9.03, 9.94], [5.01, 2.78, 1.99], [0.72, 9.34, 6.04], [5.03, 6.55, 6.57], [1.96, 9.9, 0.48], [1.03, 8.09, 1.77], [10.07, 0.92, 6.89], [6.06, 7.54, 8.94], [3.52, 8.57, 1.6], [4.33, 0.33, 0.77], [3.67, 4.4, 8.55], [7.44, 10.42, 4.1], [2.74, 6.47, 2.26], [3.15, 2.79, 6.68], [0.97, 7.27, 7.92], [8.38, 2.65, 10.12], [3.64, 6.96, 8.37], [3.66, 2.87, 4.23], [1.78, 2.95, 8.72], [9.54, 2.83, 7.98], [6.34, 0.57, 2.03], [6.23, 5.83, 4.41], [3.86, 2.97, 10.48], [2.07, 4.64, 0.05], [1.05, 0.2, 2.52], [4.89, 8.9, 7.36], [5.63, 1.24, 4.07], [5.84, 5.19, 8.45], [2.2, 7.32, 10.33], [1.49, 2.45, 3.34], [8.92, 7.18, 8.79], [6.68, 4.5, 6.3], [7.44, 8.9, 7.63], [4.25, 9.81, 5.12], [3.97, 8.9, 9.72], [4.91, 2.32, 8.49], [3.02, 0.9, 9.45], [8.02, 6.66, 2.84], [2.85, 3.79, 2.05], [7.1, 2.9, 8.03], [5.43, 2.59, 6.19], [2.13, 0.87, 5.08], [8.07, 0.53, 0.47], [6.45, 4.95, 2.02], [10.03, 5.97, 4.36], [8.66, 9.9, 5.95], [9.9, 9.73, 1.22], [7.37, 6.57, 6.97], [4.24, 4.69, 5.59], [10.49, 3.65, 10.12], [10.34, 0.9, 4.5], [6.11, 1.68, 10.39]], "Fe": [[8.3, 4.93, 8.83], [6.26, 0.31, 6.48], [5.08, 9.39, 3.01], [1.21, 7.03, 5.49], [0.16, 4.94, 7.91], [0.84, 2.95, 6.24], [2.27, 8.93, 3.9], [9.84, 9.31, 7.96], [3.43, 0.75, 2.95], [7.98, 0.72, 8.35], [4.33, 5.06, 3.19], [6.35, 3.95, 10.38], [7.52, 2.68, 2.01], [9.31, 7.38, 0.98], [7.15, 6.61, 0.31], [6.06, 3.52, 4.04], [3.98, 0.56, 7.31], [10.02, 2.49, 1.68], [9.43, 7.41, 6.39], [5.9, 8.89, 0.57], [2.07, 9.28, 8.42], [10.22, 3.46, 4.23], [1.9, 1.99, 0.86]], "Zr": [[9.84, 8.61, 3.76], [6.62, 8.24, 5.02], [0.02, 0.83, 9.71], [8.13, 2.18, 5.45], [0.34, 5.18, 2.06], [4.45, 5.95, 0.3]]}}, "density": {"method": "The volume that VASP's r²SCAN gave after the learned potential's quench.", "known_error": "Against 31 measured amorphous metals it was 3% high on average, and its root-mean-square error in a change was 9%.", "g_per_cm3": 8.24}}